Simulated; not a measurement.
{"material": "amorphous SiO₂/largely crystalline HfO₂ with an oxide layer of 75% Li and 25% Sc", "family": "dipole layers between amorphous silica and largely crystalline hafnia", "design": {"dopant": "Li", "codopant": "Sc", "share": 25}, "added_cations_1e14_per_cm2": {"Li": 5.44, "Sc": 1.81}, "method": "Learned potentials made this structure. NEP89 quenched the two films, and PET-MAD relaxed them, and then, with every mass set to 25 u, melted the middle of the stack at 5000 K, held it at 3200 K for 4.5 ps, cooled it to 1400 K in 9 ps and then to 100 K, and relaxed it. r²SCAN at 500 eV (PAW, Γ point, dipole correction) then relaxed it for up to 12 steps, towards 0.12 eV/Å. Atoms tagged 0 stayed where the potentials put them, and those tagged 2 moved as one body. The undoped stacks' and crystalline oxides' values were calculated beforehand in the DFT code, with the same PAW files. A threshold shift is the vacuum step of a blank, which is the same stack with a layer of HfO₂, less this stack's.", "check_against_measurements": "This method missed its check: for six elements, differences between mean shifts were 0.32 V off, where 0.25 was allowed and predicting no change gives 0.44. That supports a large change's direction, and not its size. The other quantities are unchecked. No measured shift was compared for Li. Measured with Sc alone, in other stacks: −0.05 V for a whole film of its oxide, with fixed charge taken out (Adachi et al., ECS Transactions 11(4), 157, 2007).", "limits": "There is no silicon channel, gate metal or fixed charge, and the layer was put at the interface by hand. The potentials have no explicit long-range electrostatics. PET-MAD's energies favour large dipoles more than r²SCAN's do, so it probably exaggerates differences between layers. The slab's free faces can set its gap. The melt's height is fixed by an assumed volume for each oxide, which the added thickness mostly repeats.", "note": "This is one small glass. Its step scatters from glass to glass by 0.6 to 1.2 V, depending on the layer, so only the mean of many is a prediction. A state's shares are as the DFT code divides it among the atoms, and another division would give other shares.", "zero_of_the_shifts": "The blank only adds HfO₂ to HfO₂, which should shift nothing, yet its vacuum step lies 0.26 ± 0.05 V from that of the stack with no layer, for an unknown cause. So the zero of these shifts is unsure by about that much, and those from the blank were mostly more negative than the measured ones.", "threshold_shift_of_all_cells_V": {"mean": -0.676, "standard_error": 0.066, "cells": 127, "mean_from_the_stack_with_no_layer": -0.414}, "r2SCAN": {"vacuum_step_hafnia_less_silica_eV": -0.326, "slab_gap_eV": 3.74, "highest_filled_state_shares": {"O": 0.93, "Si": 0.0, "Hf": 0.06, "Li": 0.0, "Sc": 0.0}, "lowest_empty_state_shares": {"O": 0.53, "Si": 0.09, "Hf": 0.18, "Li": 0.09, "Sc": 0.1}, "threshold_shift_V": -1.266, "largest_force_left_eV_per_angstrom": 0.105, "dopants": {"Li": {"effective_coordination_number": 3.14, "oxygen_bond_angstrom": 1.935, "share_of_its_oxygens_on_Si": 0.5, "share_of_its_oxygens_on_Hf": 0.67}, "Sc": {"effective_coordination_number": 5.85, "oxygen_bond_angstrom": 2.104, "share_of_its_oxygens_on_Si": 0.42, "share_of_its_oxygens_on_Hf": 0.75}}, "Si_O_Si_bridges": 43, "oxygens_on_one_Si": 10, "O_O_bonds": 0}, "structure_from_the_learned_potentials": {"cell_angstrom": [10.5, 10.5, 28.0], "elements": "O O O Si O Si O Si O O O Si Si O Si O Si O O Si O O O Si Si O O O Si Si O Si O Si O Si O Si O Si O O Si O Si O O O O Si O O O O O O O O O O Si O Si O Si O O O O O Si O O O O O Hf O Hf Hf Hf Hf O O O O Hf O O Hf O O Hf O O Hf O O Hf O O O Hf O O O O Hf O Hf Hf O O O Hf O Hf O Hf O Hf O O Hf O O O O O O O O O O Hf Hf O Hf O Hf O O Hf O Li Li Sc Li Li O O Sc O Li O O Li O", "tags": "00010110010111000001011011011100011010101001101101001010110000110101000111112111221121212222221222112111212122122211121211122221211211212212211211111111111111", "positions_angstrom": [[5.747, 2.725, 7.823], [1.735, 3.892, 5.855], [0.318, 4.396, 8.001], [6.288, 3.044, 9.319], [6.294, 5.914, 7.683], [4.049, 4.749, 10.933], [2.611, 4.434, 10.075], [0.259, 4.372, 6.374], [9.318, 0.576, 5.593], [8.713, 5.055, 12.426], [5.131, 6.697, 5.588], [0.158, 8.022, 11.933], [1.134, 4.853, 9.39], [3.774, 9.854, 13.663], [8.843, 1.992, 6.253], [10.344, 5.91, 5.97], [7.461, 5.685, 8.785], [9.013, 8.357, 6.233], [1.593, 8.544, 7.957], [7.703, 8.997, 12.555], [6.5, 4.325, 5.632], [5.491, 8.708, 10.02], [1.39, 8.822, 12.592], [5.953, 2.95, 6.234], [1.49, 7.983, 9.44], [6.52, 7.885, 12.159], [3.918, 0.04, 8.82], [10.499, 4.425, 10.492], [10.247, 4.996, 12.034], [4.148, 8.939, 9.169], [9.634, 3.344, 5.763], [9.035, 6.769, 6.435], [1.346, 0.962, 8.625], [2.649, 8.682, 13.607], [7.745, 10.237, 11.5], [6.416, 5.857, 6.054], [0.241, 8.439, 10.356], [2.049, 9.017, 6.474], [6.943, 1.726, 9.998], [10.226, 0.905, 8.656], [7.202, 6.577, 10.084], [4.352, 7.884, 7.926], [3.193, 3.701, 6.583], [1.342, 6.416, 9.226], [5.932, 7.319, 10.749], [0.735, 9.336, 5.617], [2.892, 8.462, 10.097], [4.694, 6.262, 10.726], [9.304, 1.963, 7.822], [8.108, 1.231, 11.017], [8.743, 6.346, 8.008], [9.842, 10.011, 7.929], [0.495, 3.77, 12.83], [4.4, 3.028, 5.67], [9.195, 8.337, 12.516], [3.531, 5.275, 7.064], [5.13, 3.69, 10.257], [3.292, 7.217, 13.61], [7.236, 1.981, 5.918], [2.794, 10.474, 6.582], [9.833, 9.723, 6.329], [7.792, 6.409, 5.48], [0.612, 9.635, 15.845], [6.449, 5.512, 14.044], [3.943, 6.858, 6.69], [9.622, 1.142, 10.207], [7.516, 4.09, 9.102], [0.471, 6.437, 12.144], [2.828, 7.73, 5.876], [3.059, 2.506, 7.705], [2.815, 0.906, 7.934], [7.207, 9.358, 14.014], [2.273, 2.837, 18.733], [1.888, 9.116, 15.009], [7.059, 4.78, 17.36], [2.142, 7.987, 18.952], [0.481, 5.544, 22.09], [6.19, 2.905, 14.729], [8.97, 3.788, 17.199], [0.617, 1.388, 18.399], [2.232, 8.208, 20.985], [7.48, 5.545, 22.09], [3.924, 4.577, 12.531], [7.578, 2.273, 16.876], [7.482, 6.797, 20.507], [5.684, 10.464, 18.74], [9.23, 8.208, 20.988], [5.219, 7.606, 15.464], [7.479, 4.073, 20.702], [5.728, 2.957, 20.992], [0.48, 9.323, 20.703], [9.229, 4.397, 22.517], [7.482, 0.292, 22.096], [7.478, 1.546, 20.515], [9.047, 3.674, 15.012], [0.481, 0.291, 22.097], [5.735, 9.645, 22.518], [2.231, 4.395, 22.52], [0.566, 2.94, 14.701], [1.721, 5.595, 17.592], [7.483, 9.326, 20.699], [0.439, 2.972, 16.808], [7.586, 6.506, 18.39], [0.383, 8.428, 16.928], [5.726, 1.589, 22.469], [1.276, 0.463, 16.511], [2.229, 6.837, 22.458], [0.602, 6.969, 18.418], [5.73, 6.84, 22.46], [3.979, 5.544, 22.088], [5.76, 3.31, 16.635], [3.977, 4.071, 20.7], [9.228, 9.643, 22.521], [9.232, 1.587, 22.469], [4.577, 5.936, 14.518], [7.188, 10.162, 16.825], [5.68, 8.849, 17.127], [2.228, 1.585, 22.471], [7.587, 3.843, 13.632], [5.728, 4.399, 22.514], [4.006, 1.065, 18.46], [5.662, 2.562, 18.658], [2.006, 4.174, 15.042], [2.228, 2.954, 20.995], [0.48, 6.796, 20.505], [3.981, 6.797, 20.505], [2.233, 9.642, 22.516], [9.253, 2.728, 18.871], [9.233, 6.838, 22.462], [9.357, 0.241, 18.297], [2.205, 0.287, 18.866], [0.48, 1.544, 20.513], [4.332, 4.81, 16.232], [5.908, 7.728, 18.733], [9.228, 2.956, 20.994], [2.501, 3.986, 17.003], [3.978, 1.546, 20.513], [5.733, 8.208, 20.986], [9.14, 7.923, 18.867], [3.983, 0.292, 22.096], [3.985, 9.324, 20.702], [9.44, 5.533, 18.032], [7.419, 1.06, 18.456], [0.48, 4.071, 20.703], [2.422, 9.292, 17.804], [2.661, 3.496, 13.238], [8.888, 9.09, 17.164], [7.116, 7.289, 14.897], [7.879, 0.185, 15.086], [9.64, 9.954, 15.35], [1.866, 1.627, 14.103], [3.101, 0.53, 15.252], [3.985, 9.986, 16.866], [5.382, 8.908, 13.851], [7.581, 7.598, 16.722], [8.286, 2.278, 12.249], [10.36, 2.569, 11.358], [3.911, 2.16, 16.621]]}, "structure_after_r2SCAN": {"cell_angstrom": [10.5, 10.5, 28.0], "elements": "O O O Si O Si O Si O O O Si Si O Si O Si O O Si O O O Si Si O O O Si Si O Si O Si O Si O Si O Si O O Si O Si O O O O Si O O O O O O O O O O Si O Si O Si O O O O O Si O O O O O Hf O Hf Hf Hf Hf O O O O Hf O O Hf O O Hf O O Hf O O Hf O O O Hf O O O O Hf O Hf Hf O O O Hf O Hf O Hf O Hf O O Hf O O O O O O O O O O Hf Hf O Hf O Hf O O Hf O Li Li Sc Li Li O O Sc O Li O O Li O", "tags": "00010110010111000001011011011100011010101001101101001010110000110101000111112111221121212222221222112111212122122211121211122221211211212212211211111111111111", "positions_angstrom": [[5.747, 2.725, 7.823], [1.735, 3.892, 5.855], [0.318, 4.396, 8.001], [6.302, 3.026, 9.308], [6.294, 5.914, 7.683], [4.027, 4.645, 10.931], [2.594, 4.384, 10.069], [0.259, 4.372, 6.374], [9.318, 0.576, 5.593], [8.628, 4.915, 12.394], [5.131, 6.697, 5.588], [0.093, 7.953, 11.899], [1.123, 4.833, 9.398], [3.799, 9.546, 13.546], [8.843, 1.992, 6.253], [10.344, 5.91, 5.97], [7.461, 5.685, 8.785], [9.013, 8.357, 6.233], [1.593, 8.544, 7.957], [7.653, 8.984, 12.514], [6.5, 4.325, 5.632], [5.438, 8.642, 10.069], [1.395, 8.666, 12.521], [5.953, 2.95, 6.234], [1.468, 7.96, 9.434], [6.504, 7.796, 12.196], [3.918, 0.04, 8.82], [10.447, 4.401, 10.444], [10.163, 4.912, 11.997], [4.13, 8.929, 9.181], [9.634, 3.344, 5.763], [9.035, 6.769, 6.435], [1.346, 0.962, 8.625], [2.686, 8.369, 13.47], [7.698, 10.104, 11.324], [6.416, 5.857, 6.054], [0.184, 8.378, 10.319], [2.049, 9.017, 6.474], [6.95, 1.682, 9.93], [10.226, 0.905, 8.656], [7.169, 6.564, 10.08], [4.352, 7.884, 7.926], [3.193, 3.701, 6.583], [1.369, 6.391, 9.214], [5.889, 7.25, 10.79], [0.735, 9.336, 5.617], [2.862, 8.459, 10.094], [4.671, 6.167, 10.777], [9.304, 1.963, 7.822], [8.086, 1.106, 10.932], [8.743, 6.346, 8.008], [9.842, 10.011, 7.929], [0.427, 3.68, 12.75], [4.4, 3.028, 5.67], [9.152, 8.33, 12.488], [3.531, 5.275, 7.064], [5.118, 3.622, 10.228], [3.293, 6.895, 13.432], [7.236, 1.981, 5.918], [2.794, 10.474, 6.582], [9.833, 9.723, 6.329], [7.792, 6.409, 5.48], [0.668, 9.178, 15.727], [6.337, 5.113, 13.957], [3.943, 6.858, 6.69], [9.619, 1.074, 10.183], [7.516, 4.09, 9.102], [0.348, 6.364, 12.127], [2.828, 7.73, 5.876], [3.059, 2.506, 7.705], [2.815, 0.906, 7.934], [7.121, 9.503, 13.894], [2.379, 2.336, 18.602], [1.972, 8.686, 14.92], [7.171, 4.281, 17.245], [2.246, 7.487, 18.805], [0.583, 5.003, 21.951], [6.272, 2.5, 14.597], [9.081, 3.313, 17.059], [0.705, 0.905, 18.253], [2.334, 7.668, 20.846], [7.582, 5.004, 21.951], [3.938, 4.329, 12.509], [7.692, 1.767, 16.698], [7.583, 6.256, 20.368], [5.77, 9.967, 18.63], [9.332, 7.667, 20.849], [5.21, 7.195, 15.347], [7.58, 3.532, 20.563], [5.829, 2.416, 20.853], [0.581, 8.782, 20.564], [9.33, 3.856, 22.378], [7.583, -0.248, 21.957], [7.58, 1.005, 20.376], [9.14, 3.377, 14.912], [0.582, -0.249, 21.958], [5.836, 9.104, 22.379], [2.332, 3.854, 22.381], [0.75, 2.812, 14.536], [1.825, 5.12, 17.509], [7.585, 8.785, 20.56], [0.592, 2.588, 16.62], [7.682, 6.016, 18.257], [0.472, 7.959, 16.801], [5.827, 1.048, 22.33], [1.319, 0.022, 16.372], [2.33, 6.296, 22.319], [0.688, 6.498, 18.293], [5.832, 6.299, 22.321], [4.081, 5.004, 21.949], [5.859, 2.851, 16.52], [4.078, 3.53, 20.561], [9.33, 9.103, 22.382], [9.333, 1.046, 22.33], [4.463, 5.53, 14.439], [7.268, 9.67, 16.738], [5.75, 8.375, 17.03], [2.329, 1.044, 22.332], [7.634, 3.552, 13.583], [5.829, 3.858, 22.375], [4.091, 0.566, 18.331], [5.775, 2.055, 18.509], [2.252, 3.962, 14.906], [2.33, 2.413, 20.856], [0.582, 6.255, 20.366], [4.082, 6.256, 20.366], [2.334, 9.102, 22.376], [9.371, 2.23, 18.716], [9.334, 6.297, 22.323], [9.452, -0.253, 18.148], [2.285, -0.211, 18.7], [0.582, 1.004, 20.374], [4.461, 4.37, 16.201], [5.999, 7.223, 18.608], [9.33, 2.416, 20.855], [2.635, 3.542, 16.927], [4.079, 1.005, 20.374], [5.835, 7.668, 20.847], [9.219, 7.424, 18.721], [4.084, -0.249, 21.957], [4.086, 8.784, 20.563], [9.539, 5.06, 17.863], [7.51, 0.567, 18.315], [0.582, 3.531, 20.564], [2.501, 8.787, 17.646], [3.212, 2.835, 13.345], [8.96, 8.593, 17.01], [7.036, 6.636, 14.865], [7.935, 0.039, 15.15], [9.692, 9.457, 15.224], [2.006, 1.413, 14.026], [3.134, 0.129, 15.189], [4.065, 9.541, 16.738], [5.43, 8.636, 13.812], [7.626, 7.104, 16.579], [8.308, 2.114, 12.176], [10.276, 2.49, 11.355], [4.0, 1.699, 16.48]]}, "run_times": ["melt and quench of 2 cells with the learned potential PET-MAD, 64 runs (158 atoms): 2,094 to 6,253 s each on 4 vCPUs (AMD EPYC, Intel Xeon).", "r²SCAN relaxation, 127 runs (158 atoms): 86 to 1,004 s each on 16 vCPUs (AMD EPYC, Intel Xeon).", "HSE06 single point, 4 runs (158 atoms): 359 to 595 s each on 16 vCPUs (AMD EPYC, Intel Xeon)."]}